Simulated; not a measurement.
{"subject": "Diffusion of one W adatom on Ru(10-10)", "series": ["Adatoms on Ru(10-10), in which the adatom changes", "W adatoms on metals' hcp (10-10) faces, in which the substrate's metal changes"], "substrate": "The cell has Ru₆₄ and one adatom, in 10.76 × 8.49 Å at 90°, and is 23.3 Å high. It was cut from the hcp crystal (a = 2.691 Å in PBEsol, and r²SCAN+rVV10's c/a of 1.577), with close-packed rows along x, and its lowest 24 atoms are held. The clean slab was relaxed in each semilocal method, also from one random shake, which found nothing lower by over 0.02 eV. No other reconstruction was tried, whatever the real face does.", "method": {"PBEsol": "Plane-wave PAW in the DFT code, with a cutoff of 420 eV (the middle of a smooth one), 3 × 4 k-points shifted off Γ, Gaussian smearing of 0.15 eV extrapolated to zero, and a dipole correction. Sites and saddles were run without spin, unless a test of each found a lower magnetic state. Each site and saddle is converged to 0.03 eV/Å on DFT's own forces, and each saddle's DFT curvature along its path is negative or nearly zero, unless a doubt says otherwise. Forces had an SCF tolerance of 1e-6 eV an atom, which is looser than the default. Each energy had the default, and the program's search for lower electronic states. In a magnetic slab that search keeps the order of the slab's moments.", "r²SCAN+rVV10": "Converged in the same way at its own lattice constant (+0.2%), with a cutoff of 450 eV. It had a search of its own, from PBEsol's paths.", "RPBE": "Converged in the same way at its own lattice constant (+1.6%), with a cutoff of 420 eV. Its points began at PBEsol's, and it had no search of its own for other sites or paths.", "search": "The learned potential PET-MAD-S v1.6.0 and then PET-OMAD-S v1.0.0, corrected to this case's 36 PBEsol points, proposed the structures. From 10 unlike places it found 2 sites and traced 3 paths between sites, and 1 exchange with one surface atom, of which DFT followed the lowest if it came within about 0.6 eV of the hops. Every energy here is DFT's, but which sites a saddle joins, and the stability of each point in other directions, rest on that corrected potential.", "left_out": "The energies have no zero-point or thermal part, and no spin–orbit coupling. The cell is neutral, and the surface has no defects but those named."}, "known_errors": ["Against 87 measured barriers on flat faces, mostly of metals, r²SCAN+rVV10's median error is 26% (0.08 eV), more often too high than too low, which misses our mark of 20%. Between cases that share an adatom or a substrate and differ by over 0.1 eV, it has the right order in 169 of 186 pairs, with a mean error of 47% of the mean difference. The measurements have errors too, and those of different laboratories sometimes differ severalfold. On the 67 that all three have, the median errors are 25% in r²SCAN+rVV10, 26% in PBEsol and 19% in RPBE.", "Against 26 measured adsorption energies of metal atoms, nearly all on metals, r²SCAN+rVV10's median error is 26% (0.53 eV; always guessing the measured median gives 15%), and it binds too strongly in 21. That misses our mark of 10%.", "A harder search from other starts, begun on another potential, was made for 24 random cases of this sort. It changed none of 31 barriers by over 0.03 eV, and 2 more had a value in only one of the searches. Rearranged structures are only met by chance, and it met one over 0.1 eV below the usual search's lowest in 1 of those cases. In one its lowest site was 1.6 eV (20%) higher.", "In 15 random cases on flat metals, two more layers with a finer k-mesh and more vacuum changed barriers by a mean of 0.01 eV (2% of their mean size) and at most 0.03 eV, and adsorption energies by a mean of 0.04 eV (1% or less of their mean size) and at most 0.14 eV. In 1 case the larger cell gave no barrier. In one more the two cells' lowest sites were unlike structures, 2.8 eV apart.", "In 11 random cases on flat metals, a wider cell changed barriers by a mean of 0.01 eV (3% of their mean size) and at most 0.07 eV, and adsorption energies by a mean of 0.04 eV (1% of their mean size) and at most 0.11 eV. In one more the two cells' lowest sites were unlike structures, 1.1 eV apart."], "meanings": "An adsorption energy is from the clean slab and the free atom, and is negative where the atom binds. A barrier for hopping is the highest saddle on the lowest route that was found from the adatom's lowest site to a copy of it, less that site's energy. A structure counts as rearranged, and not as a site, if an atom of the slab has left its place, or if the adatom lies over 2 Å below where it would touch the slab from above (by covalent radii). In an exchange the adatom takes a surface atom's place, and that atom becomes the adatom. Its barrier also counts from the lowest site.", "doubts": ["Some of these results are doubtful; see the notes after them."], "energies_eV": {"barrier for hopping, in the easiest direction": {"PBEsol": 0.452, "r²SCAN+rVV10": 0.517, "RPBE": 0.453}, "barrier for hopping, in any other direction": {"PBEsol": 1.397, "r²SCAN+rVV10": 1.472, "RPBE": 1.198}, "barrier for exchange with a surface atom": {"PBEsol": 1.703, "r²SCAN+rVV10": 1.587, "RPBE": 1.45}, "adsorption energy": {"PBEsol": -7.9, "r²SCAN+rVV10": -6.993, "RPBE": -6.444}}, "agreement_between_methods": ["The barrier for hopping spans 0.065 eV among these 3 methods, or 14% of their mean size.", "The adsorption energy spans 1.456 eV among these 3 methods, or 20% of their mean size.", "Of the easiest hop and exchange, the easiest hop is lower in PBEsol, r²SCAN+rVV10 and RPBE.", "They agree on the sign of each energy that more than one of them gives."], "rates_per_second": {"about": "At 25, 100, 250 and 400 °C, for crossing one copy of that saddle from the site that its barrier counts from, by transition-state theory with no tunnelling or recrossing. Every method takes PBEsol's prefactors, which treat the adatom alone, on a held slab, as a quantum harmonic oscillator. The prefactors haven't been checked against measurements, and an error of 0.1 eV in a barrier changes a rate 49-fold at 25 °C and 5.6-fold at 400 °C.", "hopping, in the easiest direction": {"prefactor": "3.0e12, 3.0e12, 3.0e12, 3.0e12 (from vibrations of 2.2, 2.7 and 5.4 THz at the site, and 1.9 and 5.7 THz across the saddle)", "PBEsol": "6.9e4, 2.4e6, 1.3e8, 1.2e9", "r²SCAN+rVV10": "5.5e3, 3.2e5, 3.2e7, 4.1e8", "RPBE": "6.7e4, 2.3e6, 1.3e8, 1.2e9", "fastest_over_slowest": "13, 7.5, 4.2, 3.1"}, "hopping, in any other direction": {"prefactor": "1.3e12, 1.3e12, 1.3e12, 1.3e12 (from vibrations of 2.2, 2.7 and 5.4 THz at the site, and 4.1 and 5.8 THz across the saddle)", "PBEsol": "3.3e-12, 1.8e-7, 4.7e-2, 4.7e1", "r²SCAN+rVV10": "1.8e-13, 1.8e-8, 8.9e-3, 1.3e1", "RPBE": "7.5e-9, 8.9e-5, 3.9e0, 1.4e3", "fastest_over_slowest": "4.3e4, 5.0e3, 4.4e2, 1.1e2"}, "exchange with a surface atom": {"prefactor": "3.0e12, 3.0e12, 3.0e12, 3.0e12 (assumed to be that for hopping in the easiest direction, so these rates may be tenfold off or more)", "PBEsol": "5.0e-17, 3.0e-11, 1.2e-4, 5.4e-1", "r²SCAN+rVV10": "4.5e-15, 1.1e-9, 1.6e-3, 4.0e0", "RPBE": "9.4e-13, 7.9e-8, 3.2e-2, 4.2e1", "fastest_over_slowest": "1.9e4, 2.6e3, 2.7e2, 78"}}, "routes_in_PBEsol": {"barrier for hopping, in the easiest direction": "The route runs along the close-packed rows. On the corrected potential the route has 2 moves, of 1.5 and 1.4 Å, and advances by (-2.7, 0.0) Å.", "barrier for hopping, in any other direction": "The route runs across the close-packed rows. On the corrected potential the route has 3 moves, of 1.4, 3.2 and 1.4 Å, and advances by (0.0, 4.2) Å.", "barrier for exchange with a surface atom": "On the corrected potential the Ru atom that is pushed out ends 4.2 Å from where the adatom was, across the close-packed rows."}, "sites_and_saddles_in_PBEsol": {"lowest site": {"place": "a long bridge, in the trough", "nearest_neighbours_A": "2 Ru at 2.41, 2 Ru at 2.49", "height_over_the_clean_slab's_outermost_atom_A": 1.34, "most_displaced_atom_of_the_slab": "Ru, by 0.06 Å", "adatom's_Bader_charge_e": 0.48, "adatom's_Hirshfeld_moment_muB": 0.0, "change_in_the_work_function_eV": -0.45, "atoms_around_the_adatom_A": "W 0.00 0.00 0.00; Ru -1.40 0.00 -1.96; Ru 1.40 0.00 -1.96; Ru 0.00 -2.13 -1.29; Ru 0.00 2.13 -1.29; Ru 2.70 -2.16 -1.30; Ru -2.70 -2.16 -1.30; Ru 2.70 2.16 -1.30; Ru -2.70 2.16 -1.30"}, "saddle of the hop in the easiest direction": {"energy_over_the_lowest_site_eV": 0.452, "place": "0.5 Å from a hollow of the trough", "nearest_neighbours_A": "1 Ru at 2.27, 1 Ru at 2.44", "height_over_the_clean_slab's_outermost_atom_A": 1.37, "most_displaced_atom_of_the_slab": "Ru, by 0.19 Å", "adatom's_Bader_charge_e": 0.45, "adatom's_Hirshfeld_moment_muB": 0.0, "change_in_the_work_function_eV": -0.36, "adatom's_rough_share_of_the_motion_along_the_path": 0.94, "atoms_around_the_adatom_A": "W 0.00 0.00 0.00; Ru 0.40 -0.26 -2.22; Ru -0.97 1.83 -1.30; Ru -0.92 -2.30 -1.29; Ru 1.69 1.82 -1.29; Ru -2.34 -0.25 -2.00; Ru 1.70 -2.35 -1.32; Ru 3.09 -0.25 -2.01; Ru 0.39 1.89 -3.61"}, "saddle of the hop in another direction": {"energy_over_the_lowest_site_eV": 1.397, "place": "a short bridge, on a row", "nearest_neighbours_A": "2 Ru at 2.22", "height_over_the_clean_slab's_outermost_atom_A": 1.7, "most_displaced_atom_of_the_slab": "Ru, by 0.16 Å", "adatom's_Bader_charge_e": 0.41, "adatom's_Hirshfeld_moment_muB": 0.0, "change_in_the_work_function_eV": -0.63, "adatom's_rough_share_of_the_motion_along_the_path": 0.83, "atoms_around_the_adatom_A": "W 0.00 0.00 0.00; Ru 1.49 0.00 -1.64; Ru -1.50 0.00 -1.64; Ru 0.00 -2.10 -2.31; Ru 0.00 2.10 -2.31; Ru 0.00 0.00 -3.91; Ru 2.72 -2.13 -2.37; Ru -2.72 -2.13 -2.37; Ru 2.72 2.14 -2.37; Ru -2.72 2.13 -2.37"}, "saddle of the exchange": {"energy_over_the_lowest_site_eV": 1.703, "nearest_neighbours_A": "1 Ru at 2.32, 2 Ru at 2.36", "height_over_the_clean_slab's_outermost_atom_A": 0.91, "most_displaced_atom_of_the_slab": "Ru, by 1.65 Å, with its neighbours 1 W at 2.32, 2 Ru at 2.41 Å", "adatom's_Bader_charge_e": 0.6, "adatom's_Hirshfeld_moment_muB": 0.0, "change_in_the_work_function_eV": -0.33, "adatom's_rough_share_of_the_motion_along_the_path": 0.56, "atoms_around_the_adatom_A": "W 0.00 0.00 0.00; Ru 0.00 -2.32 0.18; Ru -1.40 1.06 -1.58; Ru 1.40 1.06 -1.58; Ru -2.64 -1.11 -0.81; Ru 2.65 -1.11 -0.81; Ru 0.00 3.16 -0.87; Ru -1.35 -1.08 -3.14; Ru 1.35 -1.08 -3.14; Ru -1.37 -3.22 -1.59; Ru 1.37 -3.22 -1.59; Ru 0.00 1.02 -3.89"}, "end of the exchange": {"nearest_neighbours_A": "1 Ru at 2.48, 2 Ru at 2.58, 2 Ru at 2.65, 2 Ru at 2.67, 2 Ru at 2.73", "height_over_the_clean_slab's_outermost_atom_A": 0.08, "most_displaced_atom_of_the_slab": "Ru, by 2.58 Å, with its neighbours 1 W at 2.48, 1 Ru at 2.53, 1 Ru at 2.54, 1 Ru at 2.55 Å", "place": "in the place of the atom that it pushed out", "adatom's_Bader_charge_e": 0.69, "adatom's_Hirshfeld_moment_muB": 0.0, "change_in_the_work_function_eV": -0.35, "atoms_around_the_adatom_A": "W 0.00 0.00 0.00; Ru 0.00 -2.05 1.39; Ru 1.36 -2.06 -0.76; Ru -1.36 -2.06 -0.76; Ru -1.34 0.06 -2.29; Ru 1.34 0.06 -2.29; Ru -1.33 2.19 -0.73; Ru 1.34 2.19 -0.73; Ru -2.73 0.07 -0.04; Ru 2.73 0.07 -0.04; Ru 0.00 -2.06 -3.06; Ru 0.00 2.18 -3.04; Ru 0.00 -4.14 -0.04"}, "other site 1": {"energy_over_the_lowest_site_eV": 0.391, "place": "0.5 Å from a hollow of the trough", "nearest_neighbours_A": "1 Ru at 2.29, 2 Ru at 2.45", "height_over_the_clean_slab's_outermost_atom_A": 1.4, "most_displaced_atom_of_the_slab": "Ru, by 0.17 Å", "adatom's_Bader_charge_e": 0.46, "adatom's_Hirshfeld_moment_muB": 0.0, "change_in_the_work_function_eV": -0.34, "atoms_around_the_adatom_A": "W 0.00 0.00 0.00; Ru 0.00 0.53 -2.22; Ru -1.36 -1.56 -1.31; Ru 1.36 -1.56 -1.30; Ru -1.31 2.60 -1.34; Ru 1.31 2.60 -1.34; Ru -2.71 0.51 -2.04; Ru 2.71 0.51 -2.04; Ru 0.00 -1.63 -3.64"}}, "in_the_other_searches": {"r²SCAN+rVV10": {"lowest site": {"place": "a long bridge, in the trough", "nearest_neighbours_A": "2 Ru at 2.41, 2 Ru at 2.49", "size_of_the_adatom's_moment_muB": 0.05}, "saddle of the easiest hop": {"place": "0.5 Å from a hollow of the trough", "nearest_neighbours_A": "1 Ru at 2.27, 1 Ru at 2.42", "size_of_the_adatom's_moment_muB": 0.01}}}, "clean_surface": {"work_function_eV": {"PBEsol": 4.86, "r²SCAN+rVV10": 4.87, "RPBE": 4.57}, "top_layer's_d_band_centre_from_the_Fermi_level_eV": {"PBEsol": {"Ru": -1.56}}, "largest_Hirshfeld_moment_of_an_atom_muB": {"PBEsol": 0.0, "r²SCAN+rVV10": 0.99, "RPBE": 0.15}}, "free_atom": {"moment_muB": {"PBEsol": 6.0, "r²SCAN+rVV10": 6.0, "RPBE": 6.0}, "note": "Each is that method's lowest state, while the real atom has 4 unpaired electrons (by ASE's table)."}, "notes_on_the_results": {"doubts": ["For the lowest site and clean slab, the program warned in RPBE that it couldn't confirm the electronic state as the lowest.", "The clean slab is magnetic in r²SCAN+rVV10 (up to 0.99 μB on an atom) and RPBE (up to 0.15 μB on an atom), but not in PBEsol. That magnetism may be an error of the functional, which its values then carry."]}, "run_times": ["r²SCAN+rVV10 relaxation of a bulk metal in the DFT code (2 atoms): 12 s on 8 vCPUs (AMD EPYC).", "r²SCAN+rVV10 relaxation of a clean slab (64 atoms): 2,455 s on 16 vCPUs (AMD EPYC).", "PBEsol relaxation of a bulk metal in the DFT code (2 atoms): 8 s on 8 vCPUs (AMD EPYC).", "PBEsol relaxation of a clean slab, 2 runs (64 atoms): 76 to 280 s each on 16 vCPUs (AMD EPYC).", "search for sites and paths on the learned potential PET-MAD-S v1.6.0 (65 atoms): 580 s on 8 vCPUs (AMD EPYC).", "PBEsol single points that steer the search in the DFT code, 5 runs (65 atoms): 84 to 553 s each on 16 vCPUs (AMD EPYC, AMD EPYC 9755, Intel Xeon).", "search for sites and paths on the learned potential PET-OMAD-S v1.0.0, corrected to the DFT points so far, 16 runs (65 atoms): 94 to 326 s each on 8 vCPUs (AMD EPYC, Intel Xeon).", "PBEsol points that settle a minimum, and its search for lower states, in the DFT code, 3 runs (65 atoms): 259 to 389 s each on 16 vCPUs (AMD EPYC).", "PBEsol points that settle a saddle, and its search for lower states, in the DFT code, 4 runs (65 atoms): 307 to 662 s each on 16 vCPUs (AMD EPYC, Intel Xeon 6975P-C).", "PBEsol single point of a clean slab, with the search for lower states, in the DFT code (64 atoms): 304 s on 16 vCPUs (AMD EPYC).", "PBEsol states of a free atom in the DFT code (1 atoms): 13 s on 8 vCPUs (AMD EPYC).", "PBEsol single points for the adatom's vibrations in the DFT code, 3 runs (65 atoms): 136 to 217 s each on 16 vCPUs (Intel Xeon).", "r²SCAN+rVV10 single point of a clean slab, with the search for lower states, in the DFT code (64 atoms): 448 s on 16 vCPUs (AMD EPYC).", "r²SCAN+rVV10 states of a free atom in the DFT code (1 atoms): 31 s on 8 vCPUs (AMD EPYC).", "r²SCAN+rVV10 points that settle a minimum, and its search for lower states, in the DFT code (65 atoms): 1,090 s on 16 vCPUs (Intel Xeon).", "r²SCAN+rVV10 points that settle a saddle, and its search for lower states, in the DFT code, 3 runs (65 atoms): 1,283 to 1,704 s each on 16 vCPUs (AMD EPYC, Intel Xeon, Intel Xeon 6975P-C).", "r²SCAN+rVV10 points that settle a saddle, and its search for lower states, in the DFT code, 7 runs (65 atoms): 59 to 80 s each on one H100.", "r²SCAN+rVV10 single points that steer the search in the DFT code, 8 runs (65 atoms): 18 to 36 s each on one H100.", "r²SCAN+rVV10 points that settle a minimum, and its search for lower states, in the DFT code, 6 runs (65 atoms): 61 to 80 s each on one H100.", "RPBE relaxation of a bulk metal in the DFT code (2 atoms): 8 s on 8 vCPUs (AMD EPYC).", "RPBE relaxation of a clean slab, 2 runs (64 atoms): 275 to 700 s each on 16 vCPUs (AMD EPYC).", "RPBE single point of a clean slab, with the search for lower states, in the DFT code (64 atoms): 971 s on 16 vCPUs (AMD EPYC).", "RPBE states of a free atom in the DFT code (1 atoms): 13 s on 8 vCPUs (AMD EPYC).", "RPBE points that settle a minimum, and its search for lower states, in the DFT code (65 atoms): 2,650 s on 16 vCPUs (Intel Xeon).", "RPBE points that settle a saddle, and its search for lower states, in the DFT code, 3 runs (65 atoms): 1,699 to 7,338 s each on 16 vCPUs (Intel Xeon, Intel Xeon 6975P-C).", "RPBE points that settle a saddle, and its search for lower states, in the DFT code (65 atoms): 105 s on one H100."]}